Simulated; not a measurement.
{"formula": "Ba2PtH6", "space_group": "Cmce", "property": "Seebeck coefficient against doping and temperature", "of": {"carriers": "electrons"}, "method": {"name": "Boltzmann equation at a constant relaxation time, on HSE06's bands with spin–orbit coupling, as our own script fitted them to its levels and r²SCAN's", "program": "The DFT code and BoltzTraP2 26.3.1", "known_error": "In our only tests with gaps over 1 eV in r²SCAN, on three oxides and TiCoSb, whose gaps reach 2.2 eV, it fell short of all 14 measured coefficients, typically by a third."}, "notes": ["BoltzTraP2 interpolated the bands from 570 k-points that symmetry leaves distinct, and misses further points near the edges by about 2 meV.", "Each mass is that of one parabolic band with as many electrons and the same conductivity or Seebeck coefficient.", "The values without an axis are for grains of all orientations side by side.", "While one sign of carrier conducts, the coefficient depends on how the relaxation time changes with energy, and not on its length. The second set of values has scattering in proportion to the density of states, which in doped crystals missed measurements by more, nearly always falling short, and sometimes had the wrong sign.", "The highest power factor is sought among the dopings of 10¹⁷ to 10²¹ per cm³ that give the coefficient the carriers' own sign, and leave the Fermi level within 0.5 eV of the gap.", "Doping only moves the Fermi level in the static crystal's bands, which is crude at 10²¹ per cm³. Phonon drag and polarons are left out, and whether the crystal can be so doped or so heated isn't calculated.", "The remaining notes are on the crystal's structure and ground state.", "The gap in r²SCAN is typically 20 to 30% too narrow, by our tests."], "values": {"net_doping_per_cm3": [1e+18, 1e+19, 1e+20, 1e+21], "seebeck_coefficient_microvolt_per_K": {"300 K": [-530, -334, -158, -54], "600 K": [-637, -439, -249, -102], "900 K": [-699, -501, -307, -136]}, "seebeck_coefficient_with_scattering_by_density_of_states_microvolt_per_K": {"300 K": [-453, -261, -104, -8], "600 K": [-560, -363, -178, -46], "900 K": [-623, -426, -234, -84]}, "seebeck_coefficient_by_axis_microvolt_per_K": {"a": {"300 K": [-524, -329, -152, -29], "600 K": [-618, -420, -228, -64], "900 K": [-670, -472, -276, -103]}, "b": {"300 K": [-552, -356, -173, -57], "600 K": [-653, -455, -263, -110], "900 K": [-712, -514, -319, -144]}, "c": {"300 K": [-518, -323, -150, -57], "600 K": [-631, -433, -245, -105], "900 K": [-697, -499, -306, -138]}}, "conductivity_over_relaxation_time_1e18_per_ohm_m_s": {"300 K": [0.06, 0.6, 5.8, 50], "600 K": [0.056, 0.56, 5.5, 47], "900 K": [0.051, 0.51, 5.0, 45]}, "conductivity_over_relaxation_time_by_axis_1e18_per_ohm_m_s": {"a": {"300 K": [0.031, 0.31, 3.0, 20], "600 K": [0.027, 0.27, 2.6, 17], "900 K": [0.022, 0.22, 2.1, 15]}, "b": {"300 K": [0.055, 0.56, 6.1, 60], "600 K": [0.06, 0.6, 6.1, 59], "900 K": [0.059, 0.59, 5.9, 56]}, "c": {"300 K": [0.092, 0.92, 8.5, 68], "600 K": [0.08, 0.8, 7.7, 66], "900 K": [0.072, 0.72, 7.0, 63]}}, "fermi_level_above_the_conduction_band_bottom_eV": {"300 K": [-0.09, -0.02, 0.05, 0.23], "600 K": [-0.24, -0.12, 0.01, 0.21], "900 K": [-0.42, -0.24, -0.06, 0.19]}, "conductivity_mass_in_electron_masses": {"300 K": [0.47, 0.47, 0.48, 0.57], "600 K": [0.51, 0.51, 0.52, 0.6], "900 K": [0.55, 0.55, 0.56, 0.63]}, "seebeck_mass_in_electron_masses": {"300 K": [1.3, 1.3, 1.4, 1.8], "600 K": [1.5, 1.5, 1.6, 1.8], "900 K": [1.6, 1.6, 1.7, 1.8]}, "highest_power_factor_over_relaxation_time_1e10_W_per_m_K2_s": {"300 K": 16, "600 K": 50, "900 K": 83}, "doping_at_that_power_factor_per_cm3": {"300 K": 2e+20, "600 K": 8e+20, "900 K": 9e+20}, "seebeck_coefficient_at_that_power_factor_microvolt_per_K": {"300 K": -108, "600 K": -111, "900 K": -144}, "gap_of_these_bands_eV": 2.62}, "structure": {"cell": {"a": 14.505, "b": 5.991, "c": 5.992}, "sites": [["Ba", "8d", 0.3584, 0, 0], ["Pt", "4a", 0, 0, 0], ["H", "8d", 0.114, 0, 0], ["H", "8e", 0.25, 0.2502, 0.25], ["H", "8f", 0, 0.1965, 0.1965]], "relaxed_in": "r²SCAN", "starting_structure": "a calculated one from the Materials Project"}, "ground_state": {"method": "r²SCAN", "program": "dft", "energy_above_hull_meV_per_atom": 0, "magnetic_order": "none"}, "notes_on_the_results": {"notes": ["The bands are r²SCAN's, corrected by a fit to HSE06's own levels at 50 k-points. Near the edges the fit misses a point that is left out of it by about 7 meV, on average.", "The bands have a gap of 2.62 eV, against a gap of 2.02 eV in r²SCAN with spin–orbit coupling.", "Within 0.3 eV of their bottom, the conduction bands have minima at a point near k = (1, 0, 0.43) (2 valleys) and at a point near k = (0, 0.44, 0) (2 valleys, 0.03 eV higher). Here k is in the reciprocal axes of the conventional cell. Valleys with a barrier of under 15 meV between them count as one."]}, "run_times": {"this_property": ["r²SCAN+SOC single point with band energies, 10 runs (18 atoms, 36 k-points): from 8 s (bands at 8 k-points) to 38 s (bands at 133 k-points) on 16 vCPUs (Intel Xeon), summing to 4.0 min.", "Gaussian-process model of a hybrid's correction to the bands, 4 runs: 2 to 3 s each on 4 vCPUs, summing to 10 s.", "HSE06+SOC single point with band energies, 3 runs (18 atoms, 3×3×3 k-mesh, light settings): from 69 s (bands at 12 k-points) to 77 s (bands at 18 k-points) on 16 vCPUs (Intel Xeon), summing to 3.6 min.", "BoltzTraP2, band interpolation and Boltzmann transport (18 atoms, 7 bands, 570 irreducible k-points): 18 s on 4 vCPUs (AMD EPYC).", "BoltzTraP2, band interpolation and search for valleys (18 atoms, 7 bands, 570 irreducible k-points): 14 s on 4 vCPUs (AMD EPYC).", "Together these used 2.1 vCPU-hours."]}}